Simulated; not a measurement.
{"formula": "La6Ir2AuTe3", "space_group": "C2/m", "property": "orbital make-up of the electronic states", "method": {"name": "r²SCAN+rVV10, with Löwdin's projections of the states", "program": "our DFT code", "known_error": "In our tests on 61 crystals, our DFT code and VASP agreed within 0.05 eV on a centre and 1 point on a share nine times in ten, but another choice of orbitals often changes a share by 10 to 60% of itself, and typically moves a centre by 0.1 eV, or by 0.3 for an early metal's d and 0.7 for a metal's p."}, "notes": ["Our DFT code projects the states on free atoms' orbitals, made orthogonal by Löwdin's method, and our own script averages over energy, so counts and shares are approximate.", "A shell's centre is the mean energy of the middle 80% of its filled states, over all its element's atoms, and its marks are the means around their 10% and 90% points. Its count includes its share of the bonds, so a formally empty shell has one too.", "Energies are from the Fermi level, and states are counted down to −12 eV, or −17 for La 5d, Te 5s and Te 5p. A shell may have gaps between its marks, so its centre is a mean and needn't be a level. Weight in a distant band can pull a mark far out, and the centre too.", "Densities of states are of both spins, and are converged to about 5%, except beside narrow peaks and in dips. Those at the Fermi level are averaged over about 0.1 eV, so beside a steep edge they take in its tail.", "The rest of the states lies in shells that aren't named, such as most elements' outer s, or in no orbital, as between the atoms. Most metals' empty p shells aren't projected on, so their neighbours' counts and shares take in part of that weight.", "The d shell of La is wide enough to take in part of the neighbours' states, so its weight in the filled states and at the Fermi level can be too high.", "The f shell of La is empty in the free atom, so its count is mixed in from other states, and its weight in the filled states and at the Fermi level depends much on the projection.", "These states are calculated without spin–orbit coupling, which would split Au 5d, Ir 5d and Te 5p."], "values": {"filled_shells": {"La 5d": {"electrons_per_atom": 2.0, "centre_eV": -2.58, "lower_mark_eV": -5.5, "upper_mark_eV": -0.2}, "La 4f": {"electrons_per_atom": 0.2, "centre_eV": -2.18, "lower_mark_eV": -3.8, "upper_mark_eV": -0.2}, "Ir 5d": {"electrons_per_atom": 8.0, "centre_eV": -2.59, "lower_mark_eV": -3.2, "upper_mark_eV": -2.1}, "Au 5d": {"electrons_per_atom": 9.6, "centre_eV": -5.21, "lower_mark_eV": -5.3, "upper_mark_eV": -5.0}, "Te 5s": {"electrons_per_atom": 1.6, "centre_eV": -11.38, "lower_mark_eV": -11.6, "upper_mark_eV": -11.0}, "Te 5p": {"electrons_per_atom": 4.5, "centre_eV": -3.03, "lower_mark_eV": -4.0, "upper_mark_eV": -1.9}}, "states_at_the_fermi_level_per_eV_per_atom": 0.7, "mean_states_per_eV_per_atom_in_ranges_from_the_fermi_level": {"−1.5 to 0 eV": 0.28, "−0.3 to 0 eV": 0.76, "0 to 0.3 eV": 0.5, "0 to 1.5 eV": 0.77}, "shares_at_the_fermi_level_percent": {"La 5d": 61, "Te 5p": 7, "La 4f": 6, "Ir 5d": 3, "the rest": 22}, "states_at_the_fermi_level_per_eV_per_atom_of_its_element": {"La 5d": 0.85, "La 4f": 0.09, "Ir 5d": 0.11, "Au 5d": 0.027, "Te 5s": 0.012, "Te 5p": 0.2}}, "structure": {"cell": {"a": 7.458, "b": 12.919, "c": 8.063, "beta": 108.01}, "sites": [["La", "4i", 0.2837, 0, 0.7898], ["La", "8j", 0.2481, 0.1772, 0.2152], ["Ir", "4g", 0, 0.3325, 0], ["Au", "2a", 0, 0, 0], ["Te", "2d", 0, 0.5, 0.5], ["Te", "4h", 0, 0.1602, 0.5]], "relaxed_in": "r²SCAN+rVV10", "starting_structure": "a calculated one from the Alexandria database"}, "ground_state": {"method": "r²SCAN+rVV10", "program": "our DFT code", "energy_above_hull_meV_per_atom": 38, "magnetic_order": "none"}, "notes_on_the_results": {"notes": ["Within 1.5 eV of the Fermi level the density of states, per eV and atom and averaged over about 0.1 eV, is highest (1.33) at +1.00 eV. It stays above half of that from +0.33 to +1.28 eV. Unaveraged, it is under 0.002, as in a gap or a very light band, from about −1.57 to −1.22 eV."]}, "run_times": {"this_property": ["Our DFT code, r²SCAN+rVV10 single point with density of states (12 atoms, 180 k-points, 1,089-point k-mesh for the density of states): 79 s on 16 vCPUs (AMD EPYC)."]}}